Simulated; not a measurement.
{"formula": "MgCO3", "space_group": "R-3c", "property": "point defect", "of": {"defect": "Al on Mg's site"}, "method": {"name": "HSE06 supercell at one k-point, with the atoms held where r²SCAN left them after a search in PBEsol, and corrected for its size", "program": "VASP 6.6.1, with our DFT code for the band gap and the permittivities, and pydefect 0.10.1 for the correction", "known_error": "Twenty donors' levels were 0.13 eV from measured ones on average, but the eight deeper than 0.1 eV were 0.3 off and the worst 1.2."}, "notes": ["Charges from +1 to −1 were calculated, in a supercell of 110 atoms whose images lie 10.3 Å apart. There, at one mean-value k-point, away from Γ, VASP relaxed ten defect structures with PBEsol, and then, with r²SCAN, the best at each charge that the defect held. A relaxation stops, often at its first step in the second functional, once it is predicted to gain under 4 meV more in the first or 8 meV in the second, and that gain is counted. One that runs out of steps may have up to 50 meV left. The size correction (after Kumagai and Oba) uses a static permittivity of 5.5 to 7.1 by axis.", "Only the nearest neighbours are listed, so longer bonds may be left out.", "The remaining notes are on the crystal's structure and ground state.", "The gap in r²SCAN is typically 20 to 30% too narrow, by our tests."], "caution": "Some of these results are doubtful; see the notes after them.", "values": {"host_band_gap_eV": 7.16, "stable_charges": [1, 0], "further_charges_may_be_stable": true, "transition_levels": [{"charges": "+1/0", "above_valence_band_eV": 6.77, "below_conduction_band_eV": 0.4}]}, "structure": {"cell": {"a": 4.636, "c": 14.949}, "sites": [["Mg", "6b", 0, 0, 0], ["C", "6a", 0, 0, 0.25], ["O", "18e", 0.277, 0, 0.25]], "relaxed_in": "r²SCAN", "starting_structure": "a measured one from the Crystallography Open Database"}, "ground_state": {"method": "r²SCAN", "program": "our DFT code", "energy_above_hull_meV_per_atom": 0, "magnetic_order": "none"}, "notes_on_the_results": {"notes": ["VASP then ran HSE06 on three of the defect's structures and on the perfect cell, with the atoms held. Those are the states that were stable in r²SCAN or might become so, and the hybrid hasn't tested any other charge. The valence-band top is the perfect cell's highest level, moved by r²SCAN's step from its k-point to the true top, and the gap of 7.2 eV is HSE06's by our DFT code.", "The study in r²SCAN has these doubts. At a charge of −1, but for the move of the conduction-band bottom to HSE06's, electrons are bound hardly more deeply than in the perfect crystal, if at all, and may lie on the host. So that charge isn't counted. Whether a charge more negative than 0 is stable isn't known, since that turns on an energy that this method can't give. The hybrid ran only on its structures, so a level beside a charge of −1 isn't settled here either.", "As the Fermi level rises through the gap, the defect's charge goes from +1 to 0. (+1/0) lies 6.77 eV above the valence-band top and 0.40 eV below the conduction-band bottom. No negative state was found to be stable in the gap (though the crossing (0/−1) lies only 0.13 eV inside the conduction band).", "Counting from the valence-band top, the study from r²SCAN's energies, in the same gap, has (+1/0) at 6.34 eV; (0/−1) at 6.91 eV. Not all of that study's levels are settled.", "At a charge of +1, it has 6 O at 1.94 Å, where Mg had 6 O at 2.10 Å. At a charge of 0, with one unpaired electron and 63% of the atoms' spin on six C and one Al, it has 6 O at 1.95 Å, where Mg had 6 O at 2.10 Å.", "At a charge of −1 the extra electrons spread widely from each of the search's usual starting structures that settled in PBEsol, whose conduction band lies too low. So three distorted starting structures were relaxed again at a k-point where that band lies 0.17 eV higher. The lowest structure that kept those electrons localised was relaxed in r²SCAN at the usual k-point, and kept them there too.", "HSE06 often makes so wide a gap too narrow, by a few tenths of an eV or, in the widest, by over 2 eV, so levels may lie further from one edge or both than is given, and one just inside the true gap may be missed.", "The remaining notes are on the crystal's structure and ground state.", "Learned potentials relaxed some other structures of this formula and put them higher, and DFT didn't calculate them, so one may still be lower."]}, "run_times": {"this_property": ["Our DFT code, r²SCAN single point (10 atoms, 100 k-points): 6 s on 4 vCPUs (AMD EPYC).", "Our DFT code, HSE06 single point with band energies (10 atoms, 4×4×4 k-mesh, bands at 4 k-points): 15 s on 16 vCPUs (AMD EPYC).", "Our DFT code, r²SCAN single point with band energies (10 atoms, 200 k-points, bands at 4 k-points): 4 s on 4 vCPUs (AMD EPYC).", "Our DFT code, r²SCAN DFPT Γ-point phonons, permittivity and Born charges with their ground state (10 atoms, 100 k-points, further k-points of its own for the field's response): 9 s on 16 vCPUs (AMD EPYC).", "pydefect, finite-size charge corrections, 13 runs: 3 s each on 4 vCPUs (AMD EPYC), summing to 39 s.", "Its runs, timed or not, include those on the perfect crystal, and the semilocal search for the defect's structures."]}}